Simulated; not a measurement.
{"formula": "Rb2SeI4", "space_group": "I4/mmm", "property": "refractive index and optical absorption", "method": {"name": "r²SCAN+rVV10 by independent particles, moved to HSE06's gap, without excitons, local fields, phonons or spin–orbit coupling", "program": "dft", "known_error": "In our tests on 54 crystals with direct gaps over 1.2 eV, it missed the refractive index measured below the gap by 3% on average, while Abbe numbers were about a quarter too high, and absorption near the edge was often only half the measured."}, "notes": ["Local fields, which are strong in a molecule or a molecular ion, would lower the index most along its bonds, and can halve the birefringence. If p, d or f levels of I form a band edge, spin–orbit coupling mixes them, which can brighten a weak or forbidden transition, though not one that parity forbids, and can shrink the spread between polarisations.", "The onsets share the error of HSE06's gap. In our tests on 150 semiconductors to which it gave 1 to 4 eV, HSE06 missed the measured gap by 0.3 eV on average, and was up to about 1 eV too narrow in ionic ones.", "Coordinates of k are in the reciprocal axes of the conventional cell.", "The remaining notes are on the crystal's structure and ground state.", "The gap of a halide in r²SCAN+rVV10 is typically 25 to 35% too narrow, by our tests."], "caution": "Some of these results are doubtful; see the notes after them.", "structure": {"cell": {"a": 8.162, "c": 9.408}, "sites": [["Rb", "4d", 0, 0.5, 0.25], ["Se", "2a", 0, 0, 0], ["I", "8h", 0.2448, 0.2448, 0]], "relaxed_in": "r²SCAN+rVV10", "starting_structure": "a calculated one from the Alexandria database"}, "values": {"refractive_index_at_long_wavelengths": 2.18, "electronic_permittivity": 4.77, "refractive_index_at_589_nm": 2.43, "refractive_index_at_589_nm_by_polarisation": {"across c": 2.7, "along c": 1.75}, "birefringence_at_long_wavelengths": 0.67, "birefringence_at_589_nm": 0.953, "abbe_number": null, "onset_of_direct_absorption_at_1_per_μm_eV": 2.92, "onset_above_band_gap_eV": 0.59, "onset_of_direct_absorption_at_10_per_μm_eV": 2.96, "direct_absorption_at_589_nm_per_μm": 0, "efficiency_of_an_ideal_solar_cell_0.5_μm_thick_by_direct_absorption_percent": 6.8}, "ground_state": {"method": "r²SCAN+rVV10", "program": "dft", "energy_above_hull_meV_per_atom": 44, "magnetic_order": "none"}, "notes_on_the_results": {"notes": ["Every transition is moved up by 0.70 eV, which makes the least direct gap 2.42 eV, as in HSE06. The band gap in HSE06 is 2.32 eV, and without phonons nothing is absorbed between the two.", "The transition across r²SCAN+rVV10's least direct gap, at a point near k = (0.48, 0, 0), is weak: its Kane energy 2|p|²/m is 0.02 eV, as a mean over polarisations (0.00 across c and 0.05 along c). The first transition at that point whose mean Kane energy is 1 eV or more lies 0.53 eV higher.", "Direct absorption that is under 1 per μm, but can still matter in a thick piece, begins at the least direct gap of 2.42 eV.", "Some polarisation reaches 1 per μm at 2.91 eV, and at 4.96 eV all of them do, a spread of 2.05 eV. By axis, it is first reached at 2.91 eV across c and 4.96 eV along c.", "Up to 9 eV, the mean ε₂, smoothed by 0.1 eV, has peaks of 12 at 3.6 eV and 5.5 at 8.0 eV.", "The mean index rises by 0.2812 from 656 to 486 nm, for an Abbe number of 5.1, which doesn't count, since the crystal absorbs at or near those wavelengths.", "Sunlight (AM1.5G) offers 8.6 mA/cm² above the band gap of 2.32 eV, of which a film 500 nm thick on a mirror, with no reflection at its front, absorbs 3.7 by direct transitions. With only the radiative loss of a perfect absorber with that gap, a film's efficiency would be 6.8%.", "Spin–orbit coupling, which is left out, narrows the least direct gap by 0.08 eV, and may move the onsets by as much."]}, "run_times": {"this_property": ["HSE06 single point with band energies (7 atoms, 3×3×3 k-mesh, bands at 5 k-points): 18 s on 16 vCPUs (Intel Xeon).", "r²SCAN+rVV10 single point with independent-particle optics (7 atoms, 75 k-points, 103 bands, k·p interpolation between the k-points): 58 s on 4 vCPUs (Intel Xeon).", "r²SCAN+rVV10 single point with independent-particle optics (7 atoms, 75 k-points, 1 k-point for the optics, 17 empty bands): 32 s on 4 vCPUs (Intel Xeon).", "Together these used 11 vCPU-minutes."]}}